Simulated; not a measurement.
{"formula": "Rb2CeNpO6", "space_group": "Fm-3m", "property": "magnetic ground state among collinear orders", "method": {"name": "r²SCAN", "program": "dft", "known_error": "On compounds of Ce, Yb and the actinides in our tests, it told rightly whether a magnet has a net moment or is an antiferromagnet in 29 of 41, and gave moments to 30 of 43 that have no magnetic order."}, "notes": ["The moments are spins alone, and a site's is that within a sphere whose radius is about 0.4 of its atom's shortest bond.", "The values with spin–orbit coupling rest on a further run, with no atom moved and the spins started along c. All the others leave it out. A small change in an actinide's spin doesn't show that the coupling matters little.", "A partly filled 5f shell has several states in r²SCAN, and a calculation can end in one that is up to 0.1 eV per atom above the lowest, with another gap and another ranking of the magnetic orders.", "The moments on neptunium are the spins alone, without the orbital moment, which opposes the spin and is usually as large or larger. The real moments on neptunium, and their order, may be quite different, or they may vanish.", "r²SCAN puts the filled 5f levels of neptunium too high and the empty ones too low, so the real gap may be much wider than r²SCAN's, as it was by 1.5 to 2 eV in our tests of three dioxides.", "With spin–orbit coupling a gap in r²SCAN is usually too narrow, so it needn't be nearer the real one than the gap without."], "caution": "Some of these results are doubtful; see the notes after them.", "structure": {"cell": {"a": 8.668}, "sites": [["Rb", "8c", 0.25, 0.25, 0.25], ["Ce", "4a", 0, 0, 0], ["Np", "4b", 0.5, 0.5, 0.5], ["O", "24e", 0.2607, 0, 0]], "relaxed_in": "r²SCAN", "starting_structure": "a calculated one from the Alexandria database"}, "values": {"magnetic_order": "antiferromagnetic", "kind_of_order_is_decided_in_this_method": false, "net_moment_μB_per_formula_unit": 0.0, "site_moments_μB": {"Np": [1.04, -1.04], "O": [0.04, -0.04]}, "with_spin_orbit": {"sizes_of_spin_moments_μB": {"Np": 0.96}}, "without_it_on_the_same_k_points": {"sizes_of_spin_moments_μB": {"Np": 1.04}}, "list_of_orders": [{"order": "the ground state's order (spins opposed in half of the Np–Np pairs at 6.13 Å)", "energy_meV_per_magnetic_atom": -0.5}, {"order": "parallel spins", "energy_meV_per_magnetic_atom": 0}, {"order": "spins opposed in 2/3 of the Np–Np pairs at 6.13 Å", "energy_meV_per_magnetic_atom": 0.2}, {"order": "no moments", "energy_meV_per_magnetic_atom": 670}]}, "ground_state": {"method": "r²SCAN", "program": "dft", "energy_above_hull_meV_per_atom": 45}, "notes_on_the_results": {"notes": ["By their coarse meshes of k-points, the list's energies can be several meV off.", "The lowest orders that were compared lie within 1 meV per magnetic atom of each other, so in this method the crystal would order only below about 10 K, if at all, unless other pairs of spins couple more strongly.", "The magnetic order is undecided, since the lowest states are too close to rank with confidence. One of them has a net moment of 1.0 μB per formula unit, and the values are for another. Spins are opposed in half of the Np–Np pairs at 6.13 Å and in all at 8.67 Å. The spins form alternating (111) layers, 5.0 Å apart. With its spins parallel, the net moment is 1.00 μB per formula unit, which counts the spin outside the spheres too.", "This is the lowest state found from four collinear starts. The list's distances and energies, per Np, are from rougher runs with fewer k-points, on the structure relaxed from parallel spins. With the full k-points, and relaxed only where that promised a gain, this state lies 0.5 meV per Np below parallel spins. Relaxing this order promised next to no gain, so its structure is the one to which the parallel start relaxed. In the list, the state at +670 is a metal."]}}